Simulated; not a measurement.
{"material": "amorphous Nb₀.₉B₀.₁O₂.₄ on SiGe", "family": "amorphous insulators on silicon, germanium and other cubic channels", "design": {"channel": "SiGe", "host": "Nb", "guest": "B", "share": 0.1, "nitrogen": 0}, "what": "one periodic stack of amorphous Nb₀.₉B₀.₁O₂.₄ and SiGe(001), with two interfaces", "formula": "Nb31B3Ge44O98Si44", "method": "A stack is periodic, with two abrupt interfaces on SiGe(001), and has no native oxide, interlayer, hydrogen or fixed charge. The insulator has just enough extra anions to take the electrons of the faces' cut bonds. The channel is an unstrained, ordered cell of eight atoms, and not a random alloy. The insulator was melted and quenched between the faces by the learned potential PET-MAD, with every mass set to 25 u, under restraints that keep the channel whole, its back bonds free of anions, the anions apart and the film unpolarised. Then r²SCAN relaxed it for up to about eight steps at one k-point, with the channel's inner planes held, and lined up the two sides by the potentials at their atoms. The insulator's edges are medians over 6 cells of the glass alone, which PET-MAD quenched and r²SCAN relaxed. They are from PBE0 with 1/ε∞ of exact exchange, in one snapshot of PET-MAD's zero-point and 300 K vibrations. The channel's edges are HSE06's at r²SCAN's lattice, with the valence edge raised as spin–orbit coupling raises r²SCAN's. The code is our DFT code, but for the channel's lattice and spin–orbit shift and the glass's ε∞, which are VASP's.", "check_against_measurements": {"summary": "This method failed its check, against internal photoemission from one group on 12 channels and photoemission from seven groups on silicon. Between channels, a change in the insulator's conduction edge over the channel's valence edge was 0.68 eV off (root mean square), where 0.5 was allowed and predicting no change gives 0.70. A change of insulator was 0.69 eV off for electrons, against 0.64, and 0.87 for holes, against 0.92. Without silica, both were about twice as far off as predicting no change. Against internal photoemission, the conduction edges of insulators other than silica lay 0.5 eV too low on silicon, on average, and 0.5 eV too high on germanium. Barriers for holes were 0.7 eV too high on average, and Al₂O₃'s and HfO₂'s on silicon 0.9 to 2.3 eV too high. Nine of the alloy channels weren't compared, SiGe among them. The channel's gap, which the barrier for electrons subtracts, is unchecked, as are the density, the permittivity and the bonds.", "properties": {}}, "caveats": ["The potential feels no long-range field, and it sets where the ions near the interface end up, and so the interface's dipole. Melting eight pairs again in r²SCAN moved their mean barriers by up to 0.7 eV, and the standard errors leave that out.", "A stack has a gap if r²SCAN gives it over 0.3 eV at its one k-point. The others are averaged in, and the mean is unsound if they are the majority.", "By our own rule, a cell is partly crystallised if its cations' strongest Bragg peak is over half a perfect crystal's. Glassy ones have 0.15 to 0.4 of it, and some lie between.", "The hybrid's gaps of these glasses can miss those of real films by about 2 eV either way. Silica's is 9.9 eV against a measured 8.9 (Afanas'ev and Stesmans, 2000)."], "this_stack": {"electron_barrier_ev": 0.454, "hole_barrier_ev": 3.995, "r2scan_gap_at_one_k_point_ev": 0.366}, "mean_of_all_stacks": {"electron_barrier_ev": null, "hole_barrier_ev": null, "percent_with_a_gap": 40.0}, "partly_crystallised": false, "strongest_bragg_peak_of_the_cations": 0.26, "mean_atom_of_the_channel_faces": {"bonds_to_insulator_anions": 2.0, "bonds_to_insulator_cations": 0.0, "bonds_along_the_face": 0.0, "share_with_under_four_bonds": 0.0}, "largest_force_left_ev_angstrom": 0.262, "quench_ps": 14.7, "structure_from_learned_potential": {"lattice_angstrom": [[11.106, 0.0, 0.0], [0.0, 11.106, 0.0], [0.0, 0.0, 34.899]], "sites_fractional": [["Si", 0.9936, 0.9631, 0.4009], ["Ge", 0.279, 0.2627, 0.3973], ["Si", 0.0248, 0.5218, 0.4022], ["Ge", 0.2336, 0.7403, 0.4027], ["Si", 0.5013, 0.0152, 0.3916], ["Ge", 0.7154, 0.2108, 0.3975], ["Si", 0.4832, 0.4739, 0.4052], ["Ge", 0.7675, 0.7788, 0.3958], ["Si", 0.1212, 0.3749, 0.3624], ["Ge", 0.3819, 0.1331, 0.3515], ["Si", 0.1202, 0.8666, 0.3568], ["Ge", 0.3854, 0.6229, 0.364], ["Si", 0.6169, 0.373, 0.3608], ["Ge", 0.885, 0.1145, 0.3624], ["Si", 0.6205, 0.88, 0.3561], ["Ge", 0.8826, 0.6233, 0.3603], ["Si", 0.0023, 0.2485, 0.3213], ["Ge", 0.2445, 0.9996, 0.3185], ["Si", 0.0007, 0.7449, 0.3175], ["Ge", 0.2485, 0.5023, 0.3215], ["Si", 0.5083, 0.257, 0.316], ["Ge", 0.7508, 0.0039, 0.3184], ["Si", 0.5016, 0.7466, 0.3197], ["Ge", 0.7466, 0.4999, 0.3212], ["Si", 0.1223, 0.125, 0.2785], ["Ge", 0.3778, 0.375, 0.2785], ["Si", 0.1223, 0.625, 0.2785], ["Ge", 0.3778, 0.875, 0.2785], ["Si", 0.6223, 0.125, 0.2785], ["Ge", 0.8778, 0.375, 0.2785], ["Si", 0.6223, 0.625, 0.2785], ["Ge", 0.8778, 0.875, 0.2785], ["Si", 0.0027, 0.0, 0.2387], ["Ge", 0.2472, 0.25, 0.2387], ["Si", 0.0027, 0.5, 0.2387], ["Ge", 0.2472, 0.75, 0.2387], ["Si", 0.5027, 0.0, 0.2387], ["Ge", 0.7472, 0.25, 0.2387], ["Si", 0.5027, 0.5, 0.2387], ["Ge", 0.7472, 0.75, 0.2387], ["Si", 0.1223, 0.375, 0.1989], ["Ge", 0.3778, 0.125, 0.1989], ["Si", 0.1223, 0.875, 0.1989], ["Ge", 0.3778, 0.625, 0.1989], ["Si", 0.6223, 0.375, 0.1989], ["Ge", 0.8778, 0.125, 0.1989], ["Si", 0.6223, 0.875, 0.1989], ["Ge", 0.8778, 0.625, 0.1989], ["Si", 0.0027, 0.25, 0.1591], ["Ge", 0.2472, 0.0, 0.1591], ["Si", 0.0027, 0.75, 0.1591], ["Ge", 0.2472, 0.5, 0.1591], ["Si", 0.5027, 0.25, 0.1591], ["Ge", 0.7472, 0.0, 0.1591], ["Si", 0.5027, 0.75, 0.1591], ["Ge", 0.7472, 0.5, 0.1591], ["Si", 0.1223, 0.125, 0.1193], ["Ge", 0.3778, 0.375, 0.1193], ["Si", 0.1223, 0.625, 0.1193], ["Ge", 0.3778, 0.875, 0.1193], ["Si", 0.6223, 0.125, 0.1193], ["Ge", 0.8778, 0.375, 0.1193], ["Si", 0.6223, 0.625, 0.1193], ["Ge", 0.8778, 0.875, 0.1193], ["Si", 0.0001, 0.0023, 0.0798], ["Ge", 0.2445, 0.2522, 0.0775], ["Si", 0.0056, 0.4986, 0.0801], ["Ge", 0.2487, 0.7482, 0.0799], ["Si", 0.5032, 0.9985, 0.0796], ["Ge", 0.7457, 0.2507, 0.0813], ["Si", 0.4999, 0.5038, 0.0792], ["Ge", 0.7456, 0.7509, 0.0775], ["Si", 0.1167, 0.3767, 0.0367], ["Ge", 0.3823, 0.1271, 0.041], ["Si", 0.1202, 0.8747, 0.0426], ["Ge", 0.3777, 0.6264, 0.0384], ["Si", 0.6204, 0.3749, 0.0426], ["Ge", 0.8724, 0.1266, 0.0417], ["Si", 0.614, 0.8731, 0.0369], ["Ge", 0.8861, 0.6262, 0.0413], ["Si", 0.9687, 0.2668, 0.0013], ["Ge", 0.2659, 0.9814, 0.0042], ["Si", 0.0208, 0.7388, 0.0021], ["Ge", 0.2276, 0.5267, 0.9977], ["Si", 0.5179, 0.2403, 0.0027], ["Ge", 0.7207, 0.0278, 0.0006], ["Si", 0.4703, 0.7705, 0.9964], ["Ge", 0.7688, 0.4808, 0.0052], ["O", 0.2484, 0.8067, 0.4504], ["Nb", 0.8502, 0.1572, 0.8648], ["O", 0.2257, 0.1039, 0.8817], ["O", 0.4037, 0.7999, 0.611], ["O", 0.6618, 0.1107, 0.8289], ["O", 0.8011, 0.7198, 0.7469], ["O", 0.9614, 0.4798, 0.442], ["Nb", 0.1228, 0.1288, 0.9256], ["O", 0.1289, 0.6192, 0.4121], ["O", 0.347, 0.8911, 0.7744], ["O", 0.3783, 0.0498, 0.63], ["O", 0.9859, 0.5156, 0.9344], ["O", 0.8529, 0.173, 0.7536], ["O", 0.3502, 0.6735, 0.7758], ["O", 0.1791, 0.7402, 0.8281], ["O", 0.5633, 0.1378, 0.5818], ["O", 0.8064, 0.4956, 0.8726], ["Nb", 0.3323, 0.9062, 0.6455], ["O", 0.5082, 0.7129, 0.955], ["Nb", 0.6565, 0.6223, 0.4777], ["O", 0.8128, 0.9797, 0.8767], ["Nb", 0.7031, 0.2935, 0.4942], ["Nb", 0.073, 0.7662, 0.6106], ["O", 0.5687, 0.4559, 0.6968], ["O", 0.5658, 0.9124, 0.7357], ["O", 0.8735, 0.7352, 0.9023], ["O", 0.8043, 0.2326, 0.5253], ["B", 0.3159, 0.0618, 0.8595], ["O", 0.4409, 0.3293, 0.9761], ["Nb", 0.5271, 0.2186, 0.6261], ["O", 0.2389, 0.2578, 0.8163], ["O", 0.2424, 0.4689, 0.8152], ["O", 0.3331, 0.1687, 0.5524], ["O", 0.8846, 0.9513, 0.7211], ["Nb", 0.7288, 0.2247, 0.7832], ["Nb", 0.5316, 0.4887, 0.63], ["O", 0.5162, 0.5694, 0.5861], ["O", 0.9262, 0.6145, 0.818], ["Nb", 0.9423, 0.0235, 0.77], ["O", 0.3802, 0.3757, 0.4163], ["O", 0.1637, 0.8897, 0.6373], ["O", 0.712, 0.2026, 0.8951], ["Nb", 0.6713, 0.9244, 0.8327], ["O", 0.5899, 0.1446, 0.7579], ["O", 0.6824, 0.7286, 0.4357], ["O", 0.2879, 0.4979, 0.9517], ["Nb", 0.0469, 0.7092, 0.797], ["O", 0.8826, 0.8774, 0.4157], ["O", 0.1292, 0.6517, 0.9881], ["Nb", 0.7582, 0.6163, 0.8356], ["O", 0.5676, 0.6963, 0.515], ["O", 0.3085, 0.9397, 0.85], ["O", 0.1798, 0.3615, 0.7474], ["O", 0.6861, 0.3711, 0.7628], ["Nb", 0.3549, 0.3575, 0.9264], ["O", 0.5427, 0.6735, 0.7348], ["B", 0.2612, 0.3663, 0.8366], ["O", 0.3894, 0.9579, 0.4158], ["O", 0.3933, 0.0336, 0.4876], ["Nb", 0.5024, 0.64, 0.9048], ["O", 0.4614, 0.2135, 0.9149], ["Nb", 0.4612, 0.1061, 0.5347], ["O", 0.7029, 0.8329, 0.6757], ["Nb", 0.2664, 0.5228, 0.763], ["O", 0.4153, 0.1211, 0.8467], ["O", 0.0962, 0.1004, 0.7583], ["O", 0.1144, 0.6158, 0.7592], ["Nb", 0.3456, 0.8017, 0.8238], ["O", 0.8176, 0.6702, 0.4941], ["O", 0.0249, 0.9727, 0.9167], ["Nb", 0.5588, 0.1336, 0.8805], ["O", 0.7673, 0.787, 0.8333], ["O", 0.1826, 0.9481, 0.5022], ["O", 0.7124, 0.4674, 0.4955], ["O", 0.6142, 0.1424, 0.9856], ["Nb", 0.5731, 0.4986, 0.7456], ["O", 0.7565, 0.2593, 0.4435], ["Nb", 0.7479, 0.8575, 0.731], ["O", 0.4181, 0.344, 0.6255], ["O", 0.0932, 0.0004, 0.4316], ["O", 0.6538, 0.5667, 0.8002], ["O", 0.6461, 0.7861, 0.5912], ["O", 0.0161, 0.1847, 0.9669], ["O", 0.8172, 0.2798, 0.8268], ["O", 0.579, 0.9708, 0.8842], ["O", 0.2112, 0.0334, 0.9601], ["Nb", 0.951, 0.5642, 0.4918], ["O", 0.3009, 0.3678, 0.8726], ["B", 0.3392, 0.6133, 0.6834], ["O", 0.5306, 0.8488, 0.8196], ["O", 0.7719, 0.9742, 0.9556], ["Nb", 0.4893, 0.7677, 0.5618], ["O", 0.6006, 0.1022, 0.4124], ["O", 0.5544, 0.1389, 0.6771], ["O", 0.4906, 0.924, 0.5489], ["Nb", 0.4937, 0.0759, 0.7214], ["O", 0.4297, 0.4421, 0.7651], ["O", 0.4869, 0.4794, 0.9079], ["O", 0.1031, 0.7876, 0.5578], ["O", 0.9442, 0.8068, 0.9699], ["O", 0.5496, 0.2277, 0.5061], ["O", 0.932, 0.0729, 0.8201], ["Nb", 0.1946, 0.7842, 0.5103], ["Nb", 0.2667, 0.0039, 0.4542], ["O", 0.6468, 0.6599, 0.8817], ["O", 0.641, 0.3389, 0.6267], ["Nb", 0.884, 0.8953, 0.9231], ["Nb", 0.2176, 0.2149, 0.7649], ["O", 0.863, 0.3595, 0.9891], ["O", 0.289, 0.5369, 0.7089], ["O", 0.3365, 0.735, 0.5333], ["O", 0.734, 0.5475, 0.9598], ["O", 0.353, 0.1611, 0.7375], ["O", 0.7565, 0.9542, 0.7819], ["O", 0.2586, 0.168, 0.4379], ["O", 0.9019, 0.7579, 0.6214], ["O", 0.3313, 0.7376, 0.6913], ["O", 0.3711, 0.8723, 0.9868], ["O", 0.217, 0.2695, 0.9376], ["Nb", 0.7355, 0.7398, 0.6326], ["Nb", 0.85, 0.5713, 0.9196], ["O", 0.4075, 0.5795, 0.654], ["O", 0.9849, 0.1964, 0.8911], ["O", 0.1346, 0.6343, 0.6255], ["O", 0.9608, 0.4762, 0.5317], ["O", 0.5456, 0.53, 0.443], ["O", 0.3975, 0.7011, 0.8668], ["O", 0.007, 0.8629, 0.7818], ["Nb", 0.4248, 0.7978, 0.7358], ["O", 0.0905, 0.6629, 0.4916], ["O", 0.3837, 0.9437, 0.6993], ["O", 0.6841, 0.5877, 0.6425]]}, "structure_after_r2scan": {"lattice_angstrom": [[11.106, 0.0, 0.0], [0.0, 11.106, 0.0], [0.0, 0.0, 34.899]], "sites_fractional": [["Si", 0.9903, 0.9668, 0.3974], ["Ge", 0.2791, 0.2709, 0.3945], ["Si", 0.0256, 0.5244, 0.4018], ["Ge", 0.2312, 0.7421, 0.4002], ["Si", 0.5006, 0.0193, 0.3905], ["Ge", 0.715, 0.2127, 0.3959], ["Si", 0.4858, 0.4762, 0.4038], ["Ge", 0.7682, 0.7845, 0.3927], ["Si", 0.1197, 0.3779, 0.3618], ["Ge", 0.3801, 0.1359, 0.3507], ["Si", 0.1188, 0.8675, 0.3555], ["Ge", 0.387, 0.6273, 0.3643], ["Si", 0.6176, 0.3731, 0.3603], ["Ge", 0.8826, 0.1194, 0.3615], ["Si", 0.6185, 0.8821, 0.3552], ["Ge", 0.8819, 0.6243, 0.3605], ["Si", 0.0023, 0.2503, 0.3204], ["Ge", 0.2445, 0.9993, 0.3177], ["Si", 0.0, 0.7444, 0.3169], ["Ge", 0.2497, 0.5041, 0.3213], ["Si", 0.5083, 0.2576, 0.3153], ["Ge", 0.7508, 0.0045, 0.3177], ["Si", 0.5017, 0.7475, 0.3189], ["Ge", 0.7472, 0.4996, 0.3205], ["Si", 0.1223, 0.125, 0.2785], ["Ge", 0.3778, 0.375, 0.2785], ["Si", 0.1223, 0.625, 0.2785], ["Ge", 0.3778, 0.875, 0.2785], ["Si", 0.6223, 0.125, 0.2785], ["Ge", 0.8778, 0.375, 0.2785], ["Si", 0.6223, 0.625, 0.2785], ["Ge", 0.8778, 0.875, 0.2785], ["Si", 0.0027, 0.0, 0.2387], ["Ge", 0.2472, 0.25, 0.2387], ["Si", 0.0027, 0.5, 0.2387], ["Ge", 0.2472, 0.75, 0.2387], ["Si", 0.5027, 0.0, 0.2387], ["Ge", 0.7472, 0.25, 0.2387], ["Si", 0.5027, 0.5, 0.2387], ["Ge", 0.7472, 0.75, 0.2387], ["Si", 0.1223, 0.375, 0.1989], ["Ge", 0.3778, 0.125, 0.1989], ["Si", 0.1223, 0.875, 0.1989], ["Ge", 0.3778, 0.625, 0.1989], ["Si", 0.6223, 0.375, 0.1989], ["Ge", 0.8778, 0.125, 0.1989], ["Si", 0.6223, 0.875, 0.1989], ["Ge", 0.8778, 0.625, 0.1989], ["Si", 0.0027, 0.25, 0.1591], ["Ge", 0.2472, 0.0, 0.1591], ["Si", 0.0027, 0.75, 0.1591], ["Ge", 0.2472, 0.5, 0.1591], ["Si", 0.5027, 0.25, 0.1591], ["Ge", 0.7472, 0.0, 0.1591], ["Si", 0.5027, 0.75, 0.1591], ["Ge", 0.7472, 0.5, 0.1591], ["Si", 0.1223, 0.125, 0.1193], ["Ge", 0.3778, 0.375, 0.1193], ["Si", 0.1223, 0.625, 0.1193], ["Ge", 0.3778, 0.875, 0.1193], ["Si", 0.6223, 0.125, 0.1193], ["Ge", 0.8778, 0.375, 0.1193], ["Si", 0.6223, 0.625, 0.1193], ["Ge", 0.8778, 0.875, 0.1193], ["Si", 0.0003, 0.0011, 0.0794], ["Ge", 0.2464, 0.2507, 0.0777], ["Si", 0.0073, 0.4964, 0.0804], ["Ge", 0.2464, 0.7493, 0.0788], ["Si", 0.5028, 0.9983, 0.0794], ["Ge", 0.7476, 0.2491, 0.0807], ["Si", 0.502, 0.5014, 0.0792], ["Ge", 0.7466, 0.7499, 0.078], ["Si", 0.1182, 0.3735, 0.0363], ["Ge", 0.3827, 0.1263, 0.0396], ["Si", 0.1145, 0.8748, 0.0392], ["Ge", 0.3808, 0.6252, 0.0382], ["Si", 0.6213, 0.372, 0.0413], ["Ge", 0.8755, 0.125, 0.0402], ["Si", 0.6161, 0.872, 0.0369], ["Ge", 0.8862, 0.6225, 0.0421], ["Si", 0.9721, 0.2654, 0.9998], ["Ge", 0.2668, 0.9792, 0.0034], ["Si", 0.0185, 0.7283, 0.0005], ["Ge", 0.2301, 0.524, 0.999], ["Si", 0.5228, 0.2348, 0.0011], ["Ge", 0.7236, 0.0229, 0.0006], ["Si", 0.472, 0.7716, 0.997], ["Ge", 0.7733, 0.4759, 0.0056], ["O", 0.2462, 0.8086, 0.4483], ["Nb", 0.8556, 0.1562, 0.8594], ["O", 0.2315, 0.1026, 0.8792], ["O", 0.3998, 0.8198, 0.6048], ["O", 0.6732, 0.1108, 0.8232], ["O", 0.7776, 0.6787, 0.7391], ["O", 0.9644, 0.4845, 0.4422], ["Nb", 0.1309, 0.1294, 0.9244], ["O", 0.1332, 0.6182, 0.411], ["O", 0.3667, 0.9151, 0.7724], ["O", 0.3785, 0.0606, 0.6287], ["O", 0.0109, 0.514, 0.9401], ["O", 0.8328, 0.1543, 0.7462], ["O", 0.3589, 0.6974, 0.7719], ["O", 0.1942, 0.75, 0.8251], ["O", 0.5487, 0.1504, 0.5783], ["O", 0.835, 0.5106, 0.8809], ["Nb", 0.3312, 0.9127, 0.6436], ["O", 0.5139, 0.7155, 0.9554], ["Nb", 0.6573, 0.6373, 0.4749], ["O", 0.8182, 0.9819, 0.8757], ["Nb", 0.7068, 0.3114, 0.4902], ["Nb", 0.072, 0.7787, 0.6072], ["O", 0.6198, 0.5089, 0.6969], ["O", 0.569, 0.9393, 0.728], ["O", 0.8901, 0.7388, 0.8932], ["O", 0.8001, 0.25, 0.5234], ["B", 0.3217, 0.0682, 0.8558], ["O", 0.4467, 0.3198, 0.9724], ["Nb", 0.4998, 0.2138, 0.6247], ["O", 0.211, 0.2728, 0.8164], ["O", 0.286, 0.4692, 0.8102], ["O", 0.3283, 0.2065, 0.5477], ["O", 0.8685, 0.9206, 0.7162], ["Nb", 0.7342, 0.2373, 0.7776], ["Nb", 0.5521, 0.4771, 0.6243], ["O", 0.5419, 0.5104, 0.5766], ["O", 0.9516, 0.6197, 0.8172], ["Nb", 0.931, 0.0075, 0.7633], ["O", 0.3804, 0.3805, 0.4151], ["O", 0.1654, 0.9013, 0.635], ["O", 0.7204, 0.2101, 0.8878], ["Nb", 0.6826, 0.9253, 0.8298], ["O", 0.577, 0.1787, 0.7593], ["O", 0.6774, 0.7385, 0.433], ["O", 0.2909, 0.4947, 0.9524], ["Nb", 0.0691, 0.7088, 0.7927], ["O", 0.8801, 0.8826, 0.4136], ["O", 0.1387, 0.6537, 0.9894], ["Nb", 0.7932, 0.6244, 0.8429], ["O", 0.5623, 0.7087, 0.5122], ["O", 0.3215, 0.9457, 0.8465], ["O", 0.2096, 0.3731, 0.7436], ["O", 0.7193, 0.3889, 0.7571], ["Nb", 0.3607, 0.3634, 0.9251], ["O", 0.5611, 0.72, 0.7372], ["B", 0.2675, 0.3732, 0.8346], ["O", 0.3908, 0.9636, 0.4164], ["O", 0.378, 0.0535, 0.487], ["Nb", 0.5127, 0.649, 0.9047], ["O", 0.472, 0.2224, 0.9089], ["Nb", 0.4535, 0.1399, 0.5294], ["O", 0.6931, 0.8151, 0.6715], ["Nb", 0.3126, 0.5253, 0.7584], ["O", 0.416, 0.1331, 0.8413], ["O", 0.0691, 0.116, 0.7536], ["O", 0.1447, 0.6132, 0.7584], ["Nb", 0.362, 0.8064, 0.8218], ["O", 0.8092, 0.6927, 0.4941], ["O", 0.0282, 0.9666, 0.9193], ["Nb", 0.5631, 0.1425, 0.8739], ["O", 0.7829, 0.7953, 0.8309], ["O", 0.1703, 0.9544, 0.4984], ["O", 0.7438, 0.484, 0.4868], ["O", 0.6187, 0.1368, 0.9835], ["Nb", 0.6414, 0.5461, 0.7445], ["O", 0.7615, 0.2557, 0.4424], ["Nb", 0.7284, 0.8334, 0.7267], ["O", 0.4092, 0.3478, 0.6228], ["O", 0.0912, 0.0039, 0.4281], ["O", 0.6944, 0.5647, 0.8074], ["O", 0.6341, 0.7856, 0.586], ["O", 0.0213, 0.1884, 0.9639], ["O", 0.838, 0.2769, 0.8199], ["O", 0.5843, 0.981, 0.8796], ["O", 0.2197, 0.0353, 0.958], ["Nb", 0.9327, 0.5703, 0.4912], ["O", 0.3022, 0.3741, 0.8711], ["B", 0.3713, 0.6249, 0.6765], ["O", 0.5436, 0.8471, 0.8169], ["O", 0.7847, 0.9602, 0.957], ["Nb", 0.482, 0.7994, 0.5539], ["O", 0.601, 0.1049, 0.4113], ["O", 0.52, 0.1611, 0.6808], ["O", 0.4937, 0.9515, 0.5412], ["Nb", 0.4814, 0.093, 0.7257], ["O", 0.479, 0.4956, 0.7614], ["O", 0.49, 0.489, 0.9064], ["O", 0.1038, 0.7962, 0.5554], ["O", 0.937, 0.7556, 0.9621], ["O", 0.5477, 0.2571, 0.5018], ["O", 0.9184, 0.0538, 0.8136], ["Nb", 0.1843, 0.7918, 0.5048], ["Nb", 0.2597, 0.0137, 0.4511], ["O", 0.6578, 0.6729, 0.8835], ["O", 0.6314, 0.3196, 0.631], ["Nb", 0.8867, 0.8922, 0.9194], ["Nb", 0.1953, 0.226, 0.765], ["O", 0.8648, 0.3557, 0.9873], ["O", 0.3246, 0.5528, 0.7043], ["O", 0.3322, 0.7531, 0.5291], ["O", 0.7513, 0.5551, 0.9612], ["O", 0.3339, 0.1556, 0.7469], ["O", 0.7518, 0.934, 0.7755], ["O", 0.2519, 0.175, 0.4346], ["O", 0.8989, 0.7728, 0.6159], ["O", 0.3551, 0.7505, 0.6832], ["O", 0.3706, 0.8695, 0.9859], ["O", 0.2245, 0.2687, 0.9351], ["Nb", 0.7349, 0.7396, 0.625], ["Nb", 0.8832, 0.5914, 0.928], ["O", 0.4369, 0.5901, 0.6465], ["O", 0.9922, 0.183, 0.8862], ["O", 0.135, 0.6473, 0.6225], ["O", 0.9573, 0.4975, 0.5335], ["O", 0.551, 0.5297, 0.442], ["O", 0.4099, 0.7132, 0.8655], ["O", 0.0187, 0.8573, 0.7724], ["Nb", 0.4247, 0.8205, 0.7326], ["O", 0.0681, 0.6797, 0.4883], ["O", 0.3699, 0.9613, 0.6981], ["O", 0.7061, 0.5812, 0.6298]]}, "definitions": "The barrier for holes is the channel's valence edge less the insulator's, and that for electrons is the insulator's conduction edge less the channel's. By our own rule, the glass's valence edge passes over one filled level for every 20 anions, which in oxides usually puts it 0.2 to 0.7 eV under the highest, and with nitrogen can put it further. Its conduction edge passes over up to as many empty levels that are spread over fewer than ten atoms.", "notes_on_the_results": {"why_null": "Most of this design's stacks have no gap, so charge can cross their interfaces and pin the line-up. The mean barriers are left null, as are those of each stack with no gap."}, "run_times": ["r²SCAN and HSE06 on the channel's crystal in our DFT code (8 atoms): 40 s on 16 vCPUs (AMD EPYC).", "melt, quench and vibrations of the glass with PET-MAD, 6 runs (102 atoms): 2,247 to 5,126 s each on 4 vCPUs (AMD EPYC).", "r²SCAN relaxation of the glass in our DFT code, 6 runs (102 atoms): 232 to 1,225 s each on 16 vCPUs (AMD EPYC, Intel Xeon).", "levels of the glass in our DFT code, once with HSE06 and twice with dielectric-dependent PBE0, 6 runs (102 atoms): 323 to 608 s each on 16 vCPUs (AMD EPYC, Intel Xeon).", "melt and quench of the insulator on the channel with PET-MAD, 10 runs (220 atoms): 597 to 1,780 s each on 16 vCPUs (AMD EPYC, Intel Xeon).", "r²SCAN relaxation of the stack in our DFT code, 10 runs (220 atoms): 299 to 1,077 s each on 16 vCPUs (AMD EPYC, Intel Xeon)."]}